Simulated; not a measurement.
{"series": "Sr on Sn's site in different crystals", "what_changes": "the host, in order of its band gap", "about": "These values are gathered from the members' own records, and the series may have further members that aren't given here. A pair of members is compared in the methods that have both. The methods disagree on it if two put it in opposite orders, each by more than any stated margin, and it's otherwise too close to tell if one is within that margin. Signs are counted likewise. A percentage is null where the mean size is within the margin. Agreement between methods doesn't show that they're right.", "quantities": [{"quantity": "the acceptor level, at which it turns negative, in eV above the valence-band top", "methods_and_checks": ["Each member is one guest atom in a supercell at one k-point, corrected for the cell's size, and usually by a larger cell in r²SCAN, which in narrow gaps has four. With VASP its structures were searched for in PBEsol and relaxed in r²SCAN, with rVV10 where that is named. The hybrids HSE06 and DD-RSH-CAM, in our DFT code, start mainly from those and from each other's, and r²SCAN's levels are set against HSE06's band edges, so the three aren't independent. Spin–orbit coupling is left out. Where an element has several sites, members may be on different ones. A value that isn't settled is left out, and the members' own records have further doubts. On 104 measured levels r²SCAN was 14% of the gap off on average, which passed our mark. It missed on 3d metals on a site and in Ge. On 105 measured levels HSE06 was 13% of the gap off on average, which passed our mark. It missed on 3d metals on a site, on interstitials and in Ge. On 98 measured levels DD-RSH-CAM was 16% of the gap off on average, which passed our mark. It missed on 3d metals on a site, on interstitials, in Ge, on single acceptors, on interstitial hydrogen and on 3d metals. The tests of the method as it's run here weren't blind: the calculation, and our rules for which values count, were refined after results on those cases had been seen, though nothing was fitted to them. In earlier blind tests against measurement, all three passed our mark on hydrogen and missed it on single donors, and r²SCAN passed it on 3d metals and missed it on single acceptors. A level in the gap is never negative, so the tally of signs says nothing here."], "members": [{"member": "SnO (P4/nmm)", "note": "None was found in each method."}, {"member": "SnO2 (P4_2/mnm)", "note": "It isn't settled in r²SCAN. In DD-RSH-CAM a state came from a start with a further trapped hole, which r²SCAN wasn't given.", "HSE06": 0.83, "DD-RSH-CAM": 2.01}, {"member": "Zn2SnO4 (P4_122)", "note": "It isn't settled in r²SCAN. In DD-RSH-CAM a state came from a start with a further trapped hole, which r²SCAN wasn't given.", "HSE06": 1.32, "DD-RSH-CAM": 2.45}], "agreement": {"margin": 0.05, "DD-RSH-CAM against HSE06": {"on_each_member's_sign": {"agree": 2, "disagree": 0}, "on_each_pair's_order": {"agree": 1, "disagree": 0}, "mean_difference": 1.15, "mean_absolute_difference_as_percent_of_the_mean_size": 107.4, "mean_absolute_difference_in_changes_between_members_as_percent_of_their_mean_size": 10.2}}}, {"quantity": "formation energy from the elements at 0 K, with the Fermi level in mid-gap, in eV", "methods_and_checks": ["The guest comes from its element at 0 K, and any atom that it replaces returns to its own, so no compound limits their chemical potentials. The Fermi level is in the middle of HSE06's gap, and each method has its own lowest charge there. The elements have r²SCAN's structures and magnetic orders in each method, but for weak moments and moves worth under 0.05 eV, and any change that r²SCAN found in a larger supercell is added in each. Unless it's noted otherwise, the r²SCAN and rev-vdW-DF2 values are VASP's, shifted by our DFT code's difference from it on single points in r²SCAN. The HSE06 value comes from the same code and supercells as its levels, with no dispersion forces. The rev-vdW-DF2 value comes from single points in VASP on r²SCAN's structures and spins, at each charge within 0.5 eV of the lowest in r²SCAN. HSE06's and rev-vdW-DF2's formation energies haven't been checked against measurements."], "members": [{"member": "SnO (P4/nmm)", "r²SCAN+rVV10": -3.13, "HSE06": -3.07, "rev-vdW-DF2": -2.7}, {"member": "SnO2 (P4_2/mnm)", "note": "The charge in mid-gap is −1 in r²SCAN, −2 in HSE06. In DD-RSH-CAM a state came from a start with a further trapped hole, which r²SCAN wasn't given.", "r²SCAN": 3.27, "HSE06": 3.08}, {"member": "Zn2SnO4 (P4_122)", "note": "In DD-RSH-CAM a state came from a start with a further trapped hole, which r²SCAN wasn't given.", "r²SCAN": 2.44, "rev-vdW-DF2": 2.29}]}]}